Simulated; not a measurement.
{"formula": "Cu3AsSe4", "space_group": "I-42m", "property": "surface energy and work function", "of": {"face": "(0 0 1)", "termination": "half a plane of Cu, with 2 Se at 1.34 Å beneath it as cut"}, "method": {"name": "r²SCAN on a slab", "program": "dft", "known_error": "In our r²SCAN tests, work functions were 0.2 eV too low on average and up to 0.7 (37 faces of 16 crystals), and five elements' mean surface energies within 21% of measurement; compounds' are untested."}, "notes": ["The surface stress is rough: in our test on one face of a metal, it went from 0.8 to 1.9 N/m with the mesh and the thickness.", "The cut leaves half of one plane on each side, and a face that ends in a whole plane can have very different values.", "The cut breaks 12.9 Cu–Se (2.38 Å) bonds per nm², for the two new faces together.", "The slab is bare and stoichiometric. A learned potential (PET-OMat) chose its cut and starting positions, from which r²SCAN relaxed it. A reconstruction may have been missed, and no other thickness was tried.", "The remaining notes are on the crystal's structure and ground state.", "r²SCAN puts Cu's and Ag's filled d levels too high, so such a compound's gap is typically 0.6 to 1.1 eV too narrow, and can close."], "caution": "Some of these results are doubtful; see the notes after them.", "values": {"surface_energy_J_per_m2": 0.42, "work_function_eV": 4.93, "tensile_surface_stress_averaged_over_directions_N_per_m": 0.2, "outer_atoms_move_out_from_slab_middle_A": {"Cu": -1.14}}, "structure": {"cell": {"a": 5.567, "c": 11.045}, "sites": [["Cu", "2a", 0, 0, 0], ["Cu", "4d", 0, 0.5, 0.25], ["As", "2b", 0, 0, 0.5], ["Se", "8i", 0.2463, 0.2463, 0.1289]], "relaxed_in": "r²SCAN", "starting_structure": "a calculated one from the Materials Project", "slab": {"atoms": 24, "thickness_A": 16.6, "surface_cell": {"a": 5.57, "b": 5.57, "gamma": 90.0}}}, "ground_state": {"method": "r²SCAN", "program": "dft", "energy_above_hull_meV_per_atom": 0, "magnetic_order": "none"}, "notes_on_the_results": {"notes": ["Relaxing moves Cu atoms by up to 1.1 Å, so the values are of a face that has rearranged, and may no longer end as it was cut.", "The remaining notes are on the crystal's structure and ground state.", "Learned potentials relaxed some other structures of this formula and put them higher, and DFT didn't calculate them, so one may still be lower."]}, "run_times": {"this_property": ["The learned potential PET-OMat, first guess at the structure, which DFT may not use (8 atoms): 14 s on 4 vCPUs (AMD EPYC).", "The learned potential PET-OMat, screening and relaxations of candidate slabs, 3 runs (at most 112 atoms): from 23 s (1 face) to 2.6 min (13 faces) on 16 vCPUs (Intel Xeon), summing to 3.7 min.", "r²SCAN relaxation in a fixed cell, 3 runs (cell with vacuum): from 4.9 min (24 atoms, 36 k-points, 6 steps) to 15 min (48 atoms, 21 k-points, 4 steps) on 16 vCPUs (AMD EPYC), summing to 26 min.", "r²SCAN single point, 4 runs: from 61 s (24 atoms, 64 k-points, cell with vacuum) to 8.6 min (48 atoms, 40 k-points, cell with vacuum) on 16 vCPUs (AMD EPYC), summing to 13 min.", "r²SCAN single point, 2 runs (8 atoms): 76 s (1,200 k-points) and 76 s (1,088 k-points) on 4 vCPUs (AMD EPYC).", "Together these used 12 vCPU-hours.", "These runs were for 3 cuts of its faces together."]}}